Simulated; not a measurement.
{"formula": "CuNb4Se8", "space_group": "C2/m", "property": "optical response and colour of a metal", "method": {"name": "r²SCAN+rVV10", "program": "dft", "known_error": "In our tests on 21 metals, its reflectance near 633 nm missed the measured one by 4 percentage points in the median, but by 19 to 28 in copper, TiN and AuAl₂, and in an earlier test by 38 in VN."}, "notes": ["The spectrum is that of independent particles, without local fields or spin–orbit coupling. The free electrons' damping isn't calculated, but taken as 0.1 eV. The transitions between bands are smeared by 0.1 eV, and their lifetimes, which would smooth peaks and dips, are left out.", "A reflectance is a flat surface's at normal incidence, and the colour is that of its mirror reflection in daylight. They and ε are means over polarisations. The film is free-standing and has that mean ε, and the sunlight is AM1.5G. The sphere is far smaller than the wavelength, and a value for a range is a mean over photon energy.", "Local fields would change ε most for light polarised perpendicular to its layers.", "The lowest plasmon is taken as the first energy at which ε₁ rises through zero with an ε₂ under 2, or under 5 if that zero is sharp. The strongest peak of energy loss can lie far higher. Over 8 eV ε₁ often grazes zero, so the plasmon can be many eV wide, and another zero could have counted. Its energy hasn't been tested against measurement."], "caution": "The crystal's structure or ground state is in some doubt; see the notes after the results.", "structure": {"cell": {"a": 26.045, "b": 3.489, "c": 6.026, "beta": 103.08}, "sites": [["Cu", "2a", 0, 0, 0], ["Nb", "4i", 0.1253, 0, 0.1136], ["Nb", "4i", 0.3745, 0, 0.3593], ["Se", "4i", 0.0583, 0, 0.7191], ["Se", "4i", 0.192, 0, 0.8588], ["Se", "4i", 0.3112, 0, 0.642], ["Se", "4i", 0.4388, 0, 0.7638]], "relaxed_in": "r²SCAN+rVV10", "starting_structure": "a calculated one from the Materials Project"}, "values": {"unscreened_plasma_energy_of_free_electrons_eV": 2.1, "least_unscreened_plasma_energy_over_polarisations_eV": 0.89, "polarisation_of_plasmon_and_onset": "in the direction in which the crystal conducts best", "lowest_plasmon_eV": 20.77, "interband_onset_eV": null, "reflectance_percent": {"450 nm": 41, "550 nm": 38, "633 nm": 36, "650 nm": 35}, "permittivity_at_633_nm": {"ε1": 15, "ε2": 4.9}, "interband_ε2": {"0.5 eV": 23, "0.75 eV": 9.5, "1 eV": 4.2, "1.25 eV": 2.1, "1.5 eV": 2.0, "2 eV": 5.4, "3 eV": 10, "5 eV": 11}, "colour_CIELAB": {"L*": 68, "a*": -2, "b*": -3, "C*": 3}, "sunlight_absorbed_by_an_opaque_piece_percent": 65, "daylight_through_a_10_nm_film_percent": 38, "width_of_hyperbolic_range_eV": 0.0, "absorption_of_a_small_sphere_in_water_um2_per_um3": {"400 to 700 nm": 7.2, "700 to 1350 nm": 4.1}, "mean_interband_ε2_from_800_to_2500_nm": 6.5}, "ground_state": {"method": "r²SCAN+rVV10", "program": "dft", "energy_above_hull_meV_per_atom": 14, "magnetic_order": "none"}, "notes_on_the_results": {"notes": ["The free electrons' plasma energy is 2.10 eV (3.0 along c, 1.8 along b and 0.9 perpendicular to the bc plane). The plasmon is given for light polarised in the direction in which the crystal conducts best. That polarisation's ε₁ first rises through zero at 0.98 eV, but with an ε₂ of 4.0 that is too damped to count as a plasmon. With such a loss a zero counts only if its width is under a fifth of its energy, and this one's width is 0.30 eV. The lowest zero that is sharp, or has little loss, is the plasmon at 20.77 eV.", "Up to 8 eV, the mean ε₂ of the transitions between bands has local peaks of 13 at 2.7 eV and 14 at 4.3 eV. For light polarised in the direction in which the crystal conducts best, the ε₂ of the transitions between bands is already over 1 at 0.3 eV, the lowest energy that is looked at, so no onset is given. A clear window, in which it stays under 1 just above the plasmon, is looked for only where the plasmon lies under 5 eV.", "At 633 nm, depending on the polarisation, the reflectance runs from 32 to 40%, a contrast of 8 points.", "Between 0.5 and 5 eV, a small sphere of it in water absorbs with its most prominent peak at 0.90 eV, where its cross-section for each volume is 13 μm² per μm³ and ε is −2.8 + 5.0i for the polarisation that absorbs most. By 5 eV that cross-section has risen further, to 40. The sphere's plasmon needs ε₁ near −3.5 and a small ε₂.", "From 4.50 eV to 5.78 eV, ε₁ is negative for one polarisation and positive for another, and that is the widest of several such stretches. But to count as hyperbolic it has to be larger in size than ε₂ in both, and no such range is 0.05 eV wide. Within that stretch it comes nearest at 5.00 eV, where ε is −1.0 + 10i along c and 7.4 + 14i perpendicular to the bc plane.", "The remaining notes are on the crystal's structure and ground state.", "Another structure of this formula, one from our own calculations in space group Pm, lies 10 meV per atom below the crystal."]}, "run_times": {"this_property": ["r²SCAN+rVV10 single point with independent-particle optics (13 atoms, 240 k-points, 120-point k-mesh for the optics, 198 bands, k·p interpolation between the k-points): 57 s on 16 vCPUs (AMD EPYC)."]}}